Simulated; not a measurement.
{"formula": "DyIr2B2", "space_group": "Fddd", "property": "electron–phonon coupling and superconductivity", "method": {"name": "An attempt at harmonic phonons and their coupling to the electrons by linear response in r²SCAN, without spin–orbit coupling", "program": "our DFT code", "known_error": "In our tests, several metals that have been made had an imaginary phonon in PBEsol, and of the 48 that didn't, three had one in r²SCAN."}, "notes": ["The remaining notes are on the crystal's structure and ground state.", "Dy is calculated as trivalent, with its 4f electrons held in the core, so their moment and levels are left out. Its PAW file is pslibrary's, regenerated with an added f projector that was set by agreement with VASP.", "The ground state's values with spin–orbit coupling are our DFT code's without it, plus the changes that VASP finds in r²SCAN, since our DFT code can't add it with our PAW files that hold 4f electrons in the core."], "values": {"electron_phonon_coupling_lambda": null, "superconducting_temperature_without_4f_moments_K": null}, "structure": {"origin_choice": 2, "cell": {"a": 5.759, "b": 9.271, "c": 10.866}, "sites": [["Dy", "8a", 0.125, 0.125, 0.125], ["Ir", "16g", 0.125, 0.125, 0.4978], ["B", "16f", 0.125, 0.4445, 0.125]], "relaxed_in": "r²SCAN", "starting_structure": "a calculated one from the Materials Project"}, "ground_state": {"method": "r²SCAN", "program": "our DFT code", "energy_above_hull_meV_per_atom": 0, "magnetic_order_without_4f_moments": "none"}, "notes_on_the_results": {"notes": ["No value is given. In r²SCAN it has an imaginary harmonic phonon, of 5.1i meV at q = (0.67, 0, 0) in the reciprocal axes of the cell that is given. The crystal may distort, or be held by its atoms' own motion, or the functional may be wrong. In that phonon, B has 60% of the atoms' mean square displacement, Dy 28% and Ir 12%. That displacement is 53% along a, 31% along c and 15% along b. Of the mean square motion between B and its nearest neighbours (Ir), 3% is along the bonds and the rest across them. There were 2 runs, in which the phonons' mesh, the k-points and the Fermi surface's mesh stood for supercells of the following widths. At 11, 34 and 92 Å, some phonons came out imaginary between the calculated wavevectors. At 16, 33 and 98 Å, a calculated phonon was imaginary, at 5.1i meV. Spin–orbit coupling is left out, which may matter with Ir."]}, "run_times": {"this_property": ["Our DFT code, r²SCAN single point, 2 runs (10 atoms): 11 s (72 k-points) and 18 s (9×9×9 k-mesh) on 4 vCPUs.", "Our DFT code, r²SCAN relaxation (10 atoms, 256 k-points, 5 steps): 22 s on 16 vCPUs (Intel Xeon).", "Our DFT code, r²SCAN DFPT electron–phonon coupling with its ground state, Boltzmann resistivity and Eliashberg equations, completed despite an imaginary phonon (10 atoms, 432 k-points, 16-point q-mesh, 8,192-point fine k- and q-mesh): 3.5 h on 60 vCPUs (AMD EPYC).", "Our DFT code, r²SCAN DFPT electron–phonon coupling with its ground state, Boltzmann resistivity and Eliashberg equations, stopped early after an imaginary phonon (10 atoms, 6×6×6 k-mesh, 3×3×3 q-mesh): 2.2 min on 60 vCPUs (AMD EPYC).", "Together these used 215 vCPU-hours."]}}